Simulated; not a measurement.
{"formula": "Ti2Ru3As2", "space_group": "R3m", "property": "point defect", "of": {"defect": "Se on As's site", "site": ["As", "3a", 0, 0, 0.7403]}, "method": {"name": "HSE06 supercell at one k-point, with the atoms held where r²SCAN left them after a search in PBEsol, and corrected for its size", "program": "VASP 6.6.1, with our DFT code for the band gap and the permittivities, and pydefect 0.10.1 for the correction"}, "notes": ["Charges from +1 to −1 were calculated, in a supercell of 77 atoms whose images lie 11.1 Å apart. There, at one mean-value k-point, away from Γ, VASP relaxed eleven defect structures with PBEsol, and then, with r²SCAN, the best at each charge that the defect held. A relaxation stops, often at its first step in the second functional, once it is predicted to gain under 4 meV more in the first or 8 meV in the second, and that gain is counted. One that runs out of steps may have up to 50 meV left. The size correction (after Kumagai and Oba) uses a static permittivity of 49 to 54 by axis. Of two sites it is on the one that is lowest at a charge of +1, by 0.40 eV in PBEsol. Its other charges were started only there, and on another site its levels may differ.", "Only the nearest neighbours are listed, so longer bonds may be left out.", "A shallow level's depth isn't the hybrid's own, since the model takes its mass and permittivity from the study in r²SCAN."], "caution": "Some of these results are doubtful; see the notes after them.", "values": {"host_band_gap_eV": 0.89, "stable_charges": [1, 0], "further_charges_may_be_stable": true, "transition_levels": [{"charges": "+1/0", "above_valence_band_eV": 0.89, "below_conduction_band_eV": 0.0, "kind": "shallow donor"}]}, "structure": {"cell": {"a": 4.211, "c": 20.565}, "sites": [["Ti", "3a", 0, 0, 0], ["Ti", "3a", 0, 0, 0.4889], ["Ru", "3a", 0, 0, 0.1227], ["Ru", "3a", 0, 0, 0.6173], ["Ru", "3a", 0, 0, 0.8719], ["As", "3a", 0, 0, 0.2523], ["As", "3a", 0, 0, 0.7403]], "relaxed_in": "r²SCAN", "starting_structure": "a calculated one from the Open Quantum Materials Database"}, "ground_state": {"method": "r²SCAN", "program": "our DFT code", "energy_above_hull_meV_per_atom": 29, "magnetic_order": "none"}, "notes_on_the_results": {"notes": ["VASP then ran HSE06 on three of the defect's structures and on the perfect cell, with the atoms held. Those are the states that were stable in r²SCAN or might become so, and the hybrid hasn't tested any other charge. The valence-band top is the perfect cell's highest level, moved by r²SCAN's step from its k-point to the true top, and the gap of 0.9 eV is HSE06's by our DFT code.", "As the Fermi level rises through the gap, the defect's charge goes from +1 to 0. (+1/0) is shallow: no deeper state of its electron was found, and a hydrogen-like model with a calculated band mass of 0.66 free-electron masses binds it by under 0.01 eV. No negative state was found to be stable in the gap (though the crossing (+1/−1) lies only 0.06 eV inside the conduction band).", "Counting from the valence-band top, the study from r²SCAN's energies, in the same gap, has (+1/0) shallow, under 0.01 eV from the conduction-band bottom by a hydrogen-like model.", "At a charge of +1, it has 5 Ru at 2.50 to 2.79 Å and 6 Ti at 2.86 to 3.00 Å, where As had 5 Ru at 2.53 to 2.71 Å and 6 Ti at 2.86 to 2.96 Å.", "In HSE06 some of the charge is in a band at a charge of 0, so that state is left out.", "This method can miss carriers that trap themselves on low-spin Co in its oxides, so it may miss one on Ru here, and a shallow level may in truth be deep. At a charge of −1 the extra electrons spread widely from each of the search's usual starting structures that settled in PBEsol, whose conduction band lies too low. So four distorted starting structures were relaxed again at a k-point where that band lies 0.10 eV higher. None gave a settled structure with those electrons localised in the gap. A DX centre isn't ruled out.", "These further numbers aren't settled. A state at a charge of 0 isn't counted, since some of the charge is in a band. If it is counted, then by HSE06's own states, at +1, 0 and −1, (+1/0) lies 0.09 eV inside the conduction band. The energy of so spread an electron depends on the cell. At its one k-point, the perfect crystal's lowest empty level lies 0.34 eV above the conduction-band bottom, and the electron gains up to 0.11 eV by exchange with itself.", "The remaining notes are on the crystal's structure and ground state.", "At its size, the gap in r²SCAN is typically 20 to 40% too narrow, by our tests, and can be under half the real one."], "on_the_method": {"known_error": "Twenty donors' levels were 0.13 eV from measured ones on average, but the eight deeper than 0.1 eV were 0.3 off and the worst 1.2."}}, "run_times": {"this_property": ["Our DFT code, r²SCAN single point (7 atoms, 108 k-points): 7 s on 4 vCPUs (Intel Xeon).", "Our DFT code, HSE06 single point with band energies (7 atoms, 196 k-points, bands at 2 k-points): 60 s on 16 vCPUs (Intel Xeon).", "Our DFT code, r²SCAN single point with band energies (7 atoms, 196 k-points, bands at 4 k-points): 10 s on 4 vCPUs (Intel Xeon).", "Our DFT code, r²SCAN DFPT Γ-point phonons, permittivity and Born charges with their ground state (7 atoms, 392 k-points, further k-points of its own for the field's response): 32 s on 16 vCPUs (AMD EPYC).", "pydefect, finite-size charge corrections, 13 runs: 2 to 3 s each on 4 vCPUs (AMD EPYC), summing to 32 s.", "Its runs, timed or not, include those on the perfect crystal, and the semilocal search for the defect's structures."]}}